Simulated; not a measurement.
{"formula": "MgIr4B4", "space_group": "P4_2/n", "property": "optical response and colour of a metal", "method": {"name": "r²SCAN", "program": "dft", "known_error": "In our tests on 21 metals, its reflectance near 633 nm missed the measured one by 4 percentage points in the median, but by 19 to 28 in copper, TiN and AuAl₂, and in an earlier test by 38 in VN."}, "notes": ["The spectrum is that of independent particles, without local fields or spin–orbit coupling. The free electrons' damping isn't calculated, but taken as 0.1 eV. The transitions between bands are smeared by 0.1 eV, and their lifetimes, which would smooth peaks and dips, are left out.", "A reflectance is a flat surface's at normal incidence, and the colour is that of its mirror reflection in daylight. They and ε are means over polarisations. The film is free-standing and has that mean ε, and the sunlight is AM1.5G. The sphere is far smaller than the wavelength, and a value for a range is a mean over photon energy. The dip is the lowest clear local minimum from 390 to 750 nm, and its place is only rough.", "The lowest plasmon is taken as the first energy at which ε₁ rises through zero with an ε₂ under 2, or under 5 if that zero is sharp. The strongest peak of energy loss can lie far higher. Over 8 eV ε₁ often grazes zero, so the plasmon can be many eV wide, and another zero could have counted. Its energy hasn't been tested against measurement."], "structure": {"origin_choice": 2, "cell": {"a": 7.448, "c": 4.089}, "sites": [["Mg", "2a", 0.25, 0.25, 0.25], ["Ir", "8g", 0.0963, 0.6354, 0.6396], ["B", "8g", 0.0413, 0.9118, 0.6369]], "relaxed_in": "r²SCAN", "starting_structure": "a calculated one from the Alexandria database"}, "values": {"unscreened_plasma_energy_of_free_electrons_eV": 3.03, "least_unscreened_plasma_energy_over_polarisations_eV": 2.12, "polarisation_of_plasmon_and_onset": "along c", "lowest_plasmon_eV": 23.83, "interband_onset_eV": null, "reflectance_percent": {"450 nm": 43, "550 nm": 42, "633 nm": 43, "650 nm": 44}, "permittivity_at_633_nm": {"ε1": 8.7, "ε2": 14}, "dip_in_reflectance": {"wavelength_nm": 510, "reflectance_percent": 42}, "interband_ε2": {"0.5 eV": 11, "0.75 eV": 7.7, "1 eV": 11, "1.25 eV": 19, "1.5 eV": 18, "2 eV": 14, "3 eV": 15, "5 eV": 9.7}, "colour_CIELAB": {"L*": 71, "a*": 1, "b*": -1, "C*": 2}, "sunlight_absorbed_by_an_opaque_piece_percent": 54, "daylight_through_a_10_nm_film_percent": 30, "width_of_hyperbolic_range_eV": 0.13, "absorption_of_a_small_sphere_in_water_um2_per_um3": {"400 to 700 nm": 11, "700 to 1350 nm": 4.3}, "mean_interband_ε2_from_800_to_2500_nm": 13}, "ground_state": {"method": "r²SCAN", "program": "dft", "energy_above_hull_meV_per_atom": 23, "magnetic_order": "none"}, "notes_on_the_results": {"notes": ["The free electrons' plasma energy is 3.03 eV (2.1 across c and 4.3 along c). The plasmon is given for light polarised along c, where the crystal conducts best. That polarisation's ε₁ first rises through zero at 0.88 eV, but with an ε₂ of 12 that is too damped to count as a plasmon. The lowest zero that is sharp, or has little loss, is the plasmon at 23.83 eV.", "Up to 8 eV, the mean ε₂ of the transitions between bands has local peaks of 20 at 1.4 eV and 17 at 3.3 eV. For light polarised along c, the ε₂ of the transitions between bands is already over 1 at 0.3 eV, the lowest energy that is looked at, so no onset is given. A clear window, in which it stays under 1 just above the plasmon, is looked for only where the plasmon lies under 5 eV.", "The absorption of a small sphere of it in water has no strong, clear peak between 0.5 and 5 eV, but rises to 45 μm² per μm³ by 5 eV. The sphere's plasmon needs ε₁ near −3.5 and a small ε₂.", "From 0.63 eV to 0.76 eV the crystal is hyperbolic: ε₁ is negative for one polarisation and positive for another, and in both larger in size than ε₂. The loss matters least at 0.71 eV, where ε is 12 + 8.6i across c and −19 + 13i along c. Its lower end is set by the positive ε₁, and just beyond it ε is 8.2 + 8.6i across c. Its upper end is set by the negative ε₁, and just beyond it ε is −11 + 12i along c."]}, "run_times": {"this_property": ["r²SCAN single point with independent-particle optics (18 atoms, 252 k-points, 63-point k-mesh for the optics, 204 bands, k·p interpolation between the k-points): 50 s on 16 vCPUs (Intel Xeon)."]}}